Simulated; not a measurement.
{"formula": "LaFeC2", "space_group": "Cc", "property": "plasma frequency and Fermi velocity", "method": {"name": "r²SCAN", "program": "The DFT code and BoltzTraP2 26.3.1", "known_error": "In our tests on 28 metals, its plasma frequencies missed the measured ones by 13% in the median and were mostly too high, most of all in the magnets Fe and FeSn, at 1.7 and 2.6 times the measured."}, "notes": ["BoltzTraP2 interpolated the bands from 7516 irreducible k-points. The sums over the Fermi surface are at 300 K, without spin–orbit coupling. The plasma frequency is Drude's, unscreened. All electrons are taken to have one mean free path λ, which isn't calculated. Correlations that make electrons heavier are left out.", "These are the figures of the magnetic order that is given, and can change much with that order.", "The remaining notes are on the crystal's structure and ground state.", "r²SCAN puts the magnetic metals Cr, Fe and Co too low in energy beside many of their compounds, so one that has been made can seem unstable, most of all where that element is among its competing phases.", "r²SCAN can give a metal moments that are too large, or that the real one lacks, and can choose the wrong order."], "caution": "Some of these results are doubtful; see the notes after them.", "structure": {"cell": {"a": 5.508, "b": 5.514, "c": 7.532, "beta": 102.38}, "sites": [["La", "4a", 0, 0.0785, 0], ["Fe", "4a", 0.0445, 0.4372, 0.7048], ["C", "4a", 0.3261, 0.184, 0.7823], ["C", "4a", 0.473, 0.0748, 0.9354]], "relaxed_in": "r²SCAN", "starting_structure": "a calculated one from the Open Quantum Materials Database"}, "values": {"plasma_frequency_eV": 0.47, "rms_fermi_velocity_1e5_m_per_s": 1.75, "resistivity_times_mean_free_path_1e-16_ohm_m2": 419, "lowest_plasma_frequency_eV": 0.41, "highest_plasma_frequency_eV": 0.5, "resistivity_times_mean_free_path_along_best_axis_1e-16_ohm_m2": 367, "resistivity_times_mean_free_path_along_worst_axis_1e-16_ohm_m2": 512}, "ground_state": {"method": "r²SCAN", "program": "dft", "energy_above_hull_meV_per_atom": 41, "magnetic_order": "antiferromagnetic"}, "notes_on_the_results": {"notes": ["The plasma frequency is 0.50 eV along b, 0.48 at 2° from a and 0.41 at 2° from the normal to the ab plane, with a root mean square of 0.47. On their own k-mesh, these sums have 0.038 states per eV and atom at the Fermi level.", "The resistivity times λ is 367 × 10⁻¹⁶ Ω m² along b, 404 at 2° from a and 512 at 2° from the normal to the ab plane, with a harmonic mean of 419.", "In this method it has few carriers, whose number rests on a slight overlap of the bands, so these figures are only rough.", "The remaining notes are on the crystal's structure and ground state.", "Another structure of this formula, one built by analogy in space group Amm2, lies 12 meV per atom below the crystal."]}, "run_times": {"this_property": ["r²SCAN single point with band energies, 13 runs (8 atoms, 800 k-points, spin-polarised): from 41 s (bands at 362 k-points) to 89 s (bands at 1,253 k-points) on 16 vCPUs (AMD EPYC), summing to 15 min.", "BoltzTraP2, band interpolation and Boltzmann transport, 3 runs (8 atoms, 6 bands): from 5 s (362 irreducible k-points) to 30 s (2,594 irreducible k-points) on 4 vCPUs, summing to 43 s.", "BoltzTraP2, band interpolation and Boltzmann transport (8 atoms, 6 bands, 7,516 irreducible k-points): 2.7 min on 32 vCPUs (AMD EPYC).", "Together these used 5.5 vCPU-hours."]}}